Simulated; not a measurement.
{"title": "A matched pair for the selective deposition of Ru: Ru(PhEt)(Et-chd), with no inhibitor, on Ru(0001) and on H-terminated SiC", "precursor": "Ru(PhEt)(Et-chd) [(1-ethyl-1,4-cyclohexadiene)(ethylbenzene)ruthenium]", "co-reactant": "H₂ [hydrogen]", "series": ["Selective deposition: each precursor, with no inhibitor, on two surfaces. The first is bare Ru(0001), and the second is 4H-SiC(0001), with one H on each top Si atom", "Selective deposition: Ru(PhEt)(Et-chd) [(1-ethyl-1,4-cyclohexadiene)(ethylbenzene)ruthenium], with no inhibitor, on two surfaces. The first is bare Ru(0001), and the second is each member in turn"], "method": "Plane-wave PAW DFT, on periodic slabs. Learned potentials quenched any glass and proposed the poses and paths, and r²SCAN+rVV10 refined the lowest, so it gives the structures, bond lengths and charges. The other functionals' energies are single points on those structures, with hybrids only where the slab has a gap. A lower pose or path may exist, and only a few sorts of first reaction were searched.", "known_errors": "Such calculations failed our test of whether they predict a measured selectivity. A kinetic rule, which we fixed beforehand, turned their energies into a call of growth on one surface, on the other, or with no selectivity. It was right for 22 of 50 published cases (44%), where always saying “no selectivity” is right for 25. Of the 25 selective cases it got 6 and had 3 backwards, and it called 9 of the other 25 selective. Where all the functionals agreed it was right for 19 of 38. On 24 further cases it got 11, as does that same guess. This tests the slabs, the energies and that rule together, and says nothing of any one energy's accuracy. The simpler comparisons of rates that are given here weren't tested themselves, and neither they nor the methods' agreement should be read as a forecast of whether or where a film grows. Each surface is one small, ideal patch, which is taken to stay as it is. A rate is that of the most reactive site that was found, however scarce, so a face with few such sites can seem as reactive as one with many. Steps, grain boundaries, dirt, later reactions, the precursor's decomposition in the gas and the growth of nuclei are left out, so a ratio of first steps' rates isn't a film's selectivity. This method's transition states missed our check against measurements: r²SCAN+rVV10 put 18 of 19, mostly of small molecules on silicon and metals, lower against the gas than experiments do, and was off by 0.38 eV on average (76% of their mean size, or 3.7 decades in a rate at 250 °C), and rev-vdW-DF2 by 0.30 eV (59%). A second check judged r²SCAN+rVV10's mean errors by pass marks that we fixed beforehand. Its measurements are mostly of small molecules, and its desorptions mostly of weakly bound ones, near 200 K. The 55 free-energy barriers to desorption from metals were 22% off, mostly too high, which passes, but is no better than guessing one value for all (rev-vdW-DF2 was 30% off, mostly too low, and misses). Without Au and Ag r²SCAN+rVV10's error is 32%, which would miss. The 31 on bare oxides and graphite were 18% off, which passes (rev-vdW-DF2 was 29% off, and misses). The 20 prefactors of desorption were 1.5 decades off, mostly too high, which only just passes, but is no better than guessing one value for all. The 16 free-energy barriers to a first reaction on metals were 26% off, mostly too low, which misses (rev-vdW-DF2 was 26% off, mostly too low, and misses). The 14 free-energy barriers to a layer's decomposition on metals were 51% off, mostly too high, which misses, and is no better than guessing one value for all (rev-vdW-DF2 was 50% off, and misses). The worst was four times too high, in a perfect layer that left its fragments no free site, and 3 more layers gave no value. The 10 chances that a precursor reacts at a collision were 4.2 decades off, too high in 8, which misses, and is no better than guessing one value for all (rev-vdW-DF2 was 4.0 decades off, too high in 8, and misses). About half of those references are our estimates from the dose that saturates a face, whereas the calculation is for its best site. The 12 chances that H₂ or CH₄ reacts at a collision with a metal were 1.6 decades off, too high in 12, which passes (rev-vdW-DF2 was 1.0 decades off, too high in 10, and passes). The 43 full layers' densities were 27% off, which misses. On metals the outcome was right for 42 of 43 molecules that react on heating, and 18 of 27 that leave whole, which misses. Another 5 of its slowest cases hadn't ended. No rate was checked for a precursor of Mo, Ru or Hf, on a native oxide, or for any precursor on a layer.", "definitions": "Energies are electronic ones, in eV, with no zero-point term. A binding energy, a top and a reaction energy count from the surface and the molecule apart, and are negative where they lie lower. A reaction's top is its highest saddle, or what stands in for one, and its products may lie higher still. Its barrier is that top above the whole molecule's bound state, as it's given. No barrier was searched between that state and the gas or a path's start, so the desorption barrier is taken as the binding's size. A reaction's values are those of the site where its path was followed, and its product may lie lower at another. A table of the fastest reaction's rates takes each method's own fastest at each temperature. A star marks what is bound to the surface, and ·H a molecule or ligand that has taken up a hydrogen.", "rates": {"about": "Rates are by transition-state theory, from each named method's energies on r²SCAN+rVV10's structures, with a value for each temperature. The spread is the range of the methods' logarithms. rev-vdW-DF2 and optB88-vdW are close kin, so their agreement shows little. Gases are ideal, with their translation, rigid rotation, symmetry number and spin. Calculated vibrations are r²SCAN+rVV10's harmonic ones, of the whole molecule and of the surface's light atoms that it engages. A small imaginary one counts as real, and any under 50 cm⁻¹ is raised to that. Estimated vibrations come from a rule of ours, which turns a gas's rigid motions into soft vibrations and is fitted to calculated ones, so their prefactors are only typical ones. On 919 calculated states, most of them outside that fit, it misses the free energy's thermal part by 12% on average (about 13-fold in a rate at 280 °C), and by far more with bulky ligands, so it's shifted to match a like calculated state where there is one. Every site is taken to cover 0.2 nm², to match the calculated one, to ignore its neighbours and to trap each molecule that strikes it while it's empty. Desorption follows from that by detailed balance. “At once” marks a constant over kT/h, about 10¹³ s⁻¹, where this theory fails and no spread is given. A reaction's rate is how fast an unreacted site is converted for good, if that were its only reaction. A product can fall back until its by-product leaves, or until a further step uses it up, which is assumed to take a second. Only the time that a site spends unreacted is counted, so a rate can exceed that step's. An H atom that splits off an arriving molecule on a metal is assumed not to return. The rate includes the wait for a molecule, so it can't exceed the collisions, and methods that all reach that limit may still differ on the barrier. Tunnelling, other conformers and a weakly bound molecule's free gliding are left out, so the spread isn't the whole error. These are single steps on an ideal face, and not rates of growth.", "celsius": [150, 250, 350], "pressures_Pa": {"precursor": 10, "co-reactant": 100}}, "surfaces": {"Ru(0001)": {"is": "bare Ru(0001)", "work_function_eV": {"r²SCAN+rVV10": 5.15}}, "H-terminated SiC": {"is": "4H-SiC(0001), with one H on each top Si atom", "note": "It ends on a hexagonally stacked bilayer, which is one of this polytype's two sorts of terrace.", "slab's_band_edges_from_the_vacuum_eV": {"r²SCAN+rVV10": {"highest_filled": -6.14, "lowest_empty": -3.3}, "HSE06-D3(BJ)": {"highest_filled": -6.51, "lowest_empty": -3.08}}}}, "precursor_on_the_clean_surfaces": {"Ru(0001)": {"cell": "1.01 nm², 64 atoms before the gas, 3×3 k-points and 510 eV", "doubts": ["Some of these results are doubtful; see the notes after them."], "whole_molecule": {"held_by": "4 bonds between its Ru and the face's Ru and 4 bonds between its C and the face's Ru", "shortest_distances_Å": {"its Ru to the face's Ru": 2.38, "its C to the face's Ru": 2.14}, "its_most_stretched_bond": "Ru–C, by 91%", "bader_charge_of_the_bound_molecule_e": -0.54, "binding_energy_eV": {"r²SCAN+rVV10": -3.4, "rev-vdW-DF2": -2.82, "optB88-vdW": -2.79, "spread": "0.61 eV (18%)"}, "vibrations": "calculated", "desorption": {"log10_prefactor_per_second_at_250_C": 18.6, "log10_rate_constant_per_second": {"r²SCAN+rVV10": [-23.3, -15.2, -9.8], "rev-vdW-DF2": [-16.3, -9.6, -5.1], "optB88-vdW": [-16.0, -9.3, -4.9], "spread": [7.3, 5.9, 4.9]}}}, "fastest_reaction_by_r²SCAN+rVV10_at_250_C": {"equation": "Ru(PhEt)(Et-chd) → Ru(PhEt)* + Et-chd*", "doubts": ["Some of these results are doubtful; see the notes after them."], "sort": "scission of its Ru–Et-chd bond", "lengths_at_its_top_Å": {"Ru–C, parting": 2.86}, "bader_charge_of_the_gas's_atoms_at_its_end_e": -0.43, "barrier_eV": {"r²SCAN+rVV10": 1.29, "rev-vdW-DF2": 1.16, "optB88-vdW": 0.97, "spread": "0.32 eV (25%)"}, "top_eV": {"r²SCAN+rVV10": -2.11, "rev-vdW-DF2": -1.66, "optB88-vdW": -1.82, "spread": "0.45 eV (21%)"}, "reaction_energy_eV": {"r²SCAN+rVV10": -4.92, "rev-vdW-DF2": -4.2, "optB88-vdW": -4.24, "spread": "0.72 eV (15%)"}, "vibrations": "calculated", "log10_prefactor_per_second_at_250_C": 14.5, "notes_on_the_results": {"doubts": ["Its saddle is that of one stage of the reaction, and wasn't joined to the reactants and the product, so a higher one may lie on the way.", "On its path the molecule comes near its periodic image, so the values include that contact."]}}, "log10_rate_of_the_fastest_reaction_per_site_per_second": {"r²SCAN+rVV10": [-2.0, 1.2, 3.3], "rev-vdW-DF2": [-0.3, 2.5, 3.9], "optB88-vdW": [1.9, 3.9, 4.1], "spread": [3.9, 2.7, 0.8]}, "notes_on_the_results": {"doubts": ["The bound molecule comes within 2.3 Å of its periodic image, so its energy includes that contact.", "The bound molecule has a bond far longer than in the gas (Ru–C, by 91%), so it's only loosely called whole. Its binding, and the barriers that count from it, are those of a molecule that has already opened or partly come apart."]}}, "H-terminated SiC": {"cell": "0.98 nm², 120 atoms before the gas, 1×1 k-points and 510 eV", "doubts": ["Some of these results are doubtful; see the notes after them."], "whole_molecule": {"held_by": "no bond or hydrogen bond, going by distances", "shortest_distances_Å": {"its H to the face's H": 2.14}, "its_most_stretched_bond": "Ru–C, by 3%", "bader_charge_of_the_bound_molecule_e": -0.02, "binding_energy_eV": {"r²SCAN+rVV10": -0.72, "rev-vdW-DF2": -0.71, "optB88-vdW": -1.01, "HSE06-D3(BJ)": -0.93, "spread": "0.30 eV (42%)"}, "vibrations": "calculated", "desorption": {"log10_prefactor_per_second_at_250_C": 17.8, "log10_rate_constant_per_second": {"r²SCAN+rVV10": [10.4, 11.8, 12.8], "rev-vdW-DF2": [10.5, 11.9, 12.8], "optB88-vdW": [6.9, 9.0, 10.4], "HSE06-D3(BJ)": [7.9, 9.8, 11.1], "spread": [3.6, 2.9, 2.4]}}}, "fastest_reaction_by_r²SCAN+rVV10_at_250_C": {"equation": "Ru(PhEt)(Et-chd) → Ru(PhEt)* + Et-chd", "doubts": ["Some of these results are doubtful; see the notes after them."], "sort": "loss of its Et-chd to the gas", "lengths_at_its_top_Å": {"Ru–C, parting": 3.37}, "barrier_eV": {"r²SCAN+rVV10": 1.77, "rev-vdW-DF2": 1.8, "optB88-vdW": 1.73, "HSE06-D3(BJ)": 1.72, "spread": "0.08 eV (5%)"}, "top_eV": {"r²SCAN+rVV10": 1.05, "rev-vdW-DF2": 1.09, "optB88-vdW": 0.72, "HSE06-D3(BJ)": 0.79, "spread": "0.37 eV (35%)"}, "reaction_energy_with_the_by_product_in_the_gas_eV": {"r²SCAN+rVV10": 0.52, "rev-vdW-DF2": 0.59, "optB88-vdW": 0.48, "HSE06-D3(BJ)": 0.17, "spread": "0.42 eV (81%)"}, "desorption_barrier_of_the_by_product_eV": {"r²SCAN+rVV10": 0.61, "rev-vdW-DF2": 0.62, "optB88-vdW": 0.87, "HSE06-D3(BJ)": 0.74, "spread": "0.26 eV (43%)"}, "vibrations": "calculated", "log10_prefactor_per_second_at_250_C": 13.8, "notes_on_the_results": {"doubts": ["Another proposed path, which might be lower, came to nothing in DFT.", "Its saddle is very loose, or another motion's.", "On its path the molecule comes near its periodic image, so the values include that contact."]}}, "log10_rate_of_the_fastest_reaction_per_site_per_second": {"r²SCAN+rVV10": [-13.5, -10.9, -9.2], "rev-vdW-DF2": [-13.9, -11.3, -9.5], "optB88-vdW": [-9.5, -7.8, -6.5], "HSE06-D3(BJ)": [-10.4, -8.4, -7.1], "spread": [4.4, 3.5, 3.0]}, "other_reactions": [{"equation": "Si–H* + Ru(PhEt)(Et-chd) → Si–Ru(Et-chd)(PhEt·H)*", "doubts": ["Some of these results are doubtful; see the notes after them."], "r²SCAN+rVV10": {"top_eV": 1.78, "reaction_energy_eV": 1.74}, "notes_on_the_results": {"doubts": ["At 250 °C its product mostly falls back.", "A stretch of its way has no located saddle, and a higher one may lie there."]}}, {"equation": "Si–H* + Ru(PhEt)(Et-chd) → Si–Ru(PhEt)(Et-chd·H)*", "doubts": ["Some of these results are doubtful; see the notes after them."], "r²SCAN+rVV10": {"top_eV": 2.32, "reaction_energy_eV": 0.58}, "notes_on_the_results": {"doubts": ["Another proposed path, which might be lower, came to nothing in DFT.", "Its saddle is very loose, or another motion's.", "Its reaction energy is that of a lower form of the product, to which no way was calculated."]}}], "notes_on_the_results": {"doubts": ["The bound molecule comes within 2.8 Å of its periodic image, so its energy includes that contact."]}}}, "co_reactant_on_the_clean_surface": {"Ru(0001)": {"cell": "1.01 nm², 64 atoms before the gas, 3×3 k-points and 510 eV", "doubts": ["Some of these results are doubtful; see the notes after them."], "whole_molecule": {"held_by": "2 bonds between its H and the face's Ru", "shortest_distances_Å": {"its H to the face's Ru": 1.7}, "its_most_stretched_bond": "H–H, by 28%", "bader_charge_of_the_bound_molecule_e": -0.07, "binding_energy_eV": {"r²SCAN+rVV10": -0.68, "rev-vdW-DF2": -0.51, "optB88-vdW": -0.43, "spread": "0.25 eV (37%)"}, "vibrations": "calculated", "desorption": {"log10_prefactor_per_second_at_250_C": 14.7, "log10_rate_constant_per_second": {"r²SCAN+rVV10": [7.1, 8.5, 9.5], "rev-vdW-DF2": [9.1, 10.2, 10.9], "optB88-vdW": [10.1, 11.0, 11.6], "spread": [3.0, 2.5, 2.1]}}}, "fastest_reaction_by_r²SCAN+rVV10_at_250_C": {"equation": "H₂ → H* + H*", "doubts": ["Some of these results are doubtful; see the notes after them."], "sort": "scission of its H–H bond", "lengths_at_its_top_Å": {"H–H, parting": 1.17}, "bader_charge_of_the_gas's_atoms_at_its_end_e": -0.56, "barrier_eV": {"r²SCAN+rVV10": 0.02, "rev-vdW-DF2": 0.03, "optB88-vdW": 0.04, "spread": "0.02 eV"}, "top_eV": {"r²SCAN+rVV10": -0.66, "rev-vdW-DF2": -0.48, "optB88-vdW": -0.38, "spread": "0.28 eV (42%)"}, "reaction_energy_eV": {"r²SCAN+rVV10": -1.38, "rev-vdW-DF2": -1.17, "optB88-vdW": -1.04, "spread": "0.34 eV (25%)"}, "vibrations": "calculated", "notes_on_the_results": {"doubts": ["By r²SCAN+rVV10 at 250 °C its H could return within a second, so its rate holds only if that H is carried off."]}}, "log10_rate_of_the_fastest_reaction_per_site_per_second": {"r²SCAN+rVV10": [6.3, 6.2, 6.2], "rev-vdW-DF2": [6.3, 6.2, 6.2], "optB88-vdW": [6.3, 6.2, 6.2], "spread": [0.0, 0.0, 0.0]}, "notes_on_the_results": {"doubts": ["The bound molecule has a bond far longer than in the gas (H–H, by 28%), so it's only loosely called whole."]}}}, "comparison": {"about": "These are calculated steps on ideal slabs, and no forecast of whether or where a film grows, even where the methods agree. A rule that we built on such steps called 22 of 50 published cases of selective deposition rightly (44%), where always saying “no selectivity” gets 25. What follows comes from the same states as the rates above. The precursor's uptake is how often an empty site gains it for at least a second. Where the bound molecule stays that long, every collision is assumed to count, less any that a calculated saddle before that state turns back. Otherwise it's the collisions times the chance of its likeliest reaction that leaves its central atom there. It has a range where a product can fall back or carry that atom off, or where the whole molecule, if it ignored its neighbours, would fill most sites but leaves within a second, as the further step that uses that state up takes a second or no time. Where r²SCAN+rVV10 has a by-product leave within that second, its calculated exit is the further step, and gives no range.", "log10_of_the_precursor's_uptake_on_Ru(0001)_over_that_on_H-terminated SiC": {"r²SCAN+rVV10": [17.6, 15.0, 13.3], "rev-vdW-DF2": [18.1, 15.4, 13.6], "optB88-vdW": [13.7, 11.9, 10.6], "spread": [4.4, 3.5, 3.0]}, "at_250_C": "By r²SCAN+rVV10, on Ru(0001) the precursor binds by 3.4 eV and stays, and is assumed to be taken up at every collision, which is an upper limit, as any barrier on its way in is left out. On Ru(0001) its bound state already has a bond far longer than in the gas, and so is partly reacted. On H-terminated SiC the precursor is taken up by reacting (Ru(PhEt)(Et-chd) → Ru(PhEt)* + Et-chd), at under 10^-10 s⁻¹. On H-terminated SiC that reaction may have an easier way than the one that is given, so the rate may be too low. Its calculated uptake is at least tenfold faster on Ru(0001) by all 3 methods."}}